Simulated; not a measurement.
{"series": "Loss of Br from NbBrZ4 as a radical, in the gas", "what_changes": "the ligand Z, which stays", "about": "These values are gathered from the members' own records, and the series may have further members that aren't given here. A pair of members is compared in the methods that have both. The methods disagree on it if two put it in opposite orders, each by more than any stated margin, and it's otherwise too close to tell if one is within that margin. Signs are counted likewise. A percentage is null where the mean size is within the margin. Agreement between methods doesn't show that they're right.", "quantities": [{"quantity": "the reaction's enthalpy at 298 K, in kJ/mol", "methods_and_checks": ["Single points, in Gaussian bases, on PBE0-D3(BJ) structures, with shared vibrational and spin–orbit terms. CCSD(T) is in a triple-zeta basis, with MP2's correction to quadruple zeta. A member may never have been made. The check that follows covers only the members that are marked as within it. On 30 measured transition metals' bond enthalpies (nearly all to F, Cl or methyl, and none of them to Zr or Hf), ωB97M-V is off by a mean of 18 kJ/mol (4.8%), and passes the marks that were set beforehand."], "members": [{"member": "NbF4Br (Z = F)", "ωB97M-V": 267.7, "PBE0-D3(BJ)": 284.1, "r²SCAN-D4": 311.1, "ωB97M(2)": 287.6, "CCSD(T)": 283.0}, {"member": "NbCl4Br (Z = Cl)", "ωB97M-V": 190.7, "PBE0-D3(BJ)": 217.2, "r²SCAN-D4": 239.2, "ωB97M(2)": 219.4, "CCSD(T)": 215.1}, {"member": "NbBr5 (Z = Br)", "note": "ωB97M-V's reaction energy is 27 kJ/mol below CCSD(T)'s 224 (both electronic), so the main value is unsure.", "ωB97M-V": 180.8, "PBE0-D3(BJ)": 210.6, "r²SCAN-D4": 229.9, "ωB97M(2)": 212.9, "CCSD(T)": 207.6}], "agreement": {"margin": 4.0, "all methods": {"on_each_member's_sign": {"agree": 3, "disagree": 0}, "on_each_pair's_order": {"agree": 3, "disagree": 0}}, "PBE0-D3(BJ) against ωB97M-V": {"on_each_member's_sign": {"agree": 3, "disagree": 0}, "on_each_pair's_order": {"agree": 3, "disagree": 0}, "mean_difference": 24.2, "mean_absolute_difference_as_percent_of_the_mean_size": 11.4, "mean_absolute_difference_in_changes_between_members_as_percent_of_their_mean_size": 15.4}, "r²SCAN-D4 against ωB97M-V": {"on_each_member's_sign": {"agree": 3, "disagree": 0}, "on_each_pair's_order": {"agree": 3, "disagree": 0}, "mean_difference": 47.0, "mean_absolute_difference_as_percent_of_the_mean_size": 22.1, "mean_absolute_difference_in_changes_between_members_as_percent_of_their_mean_size": 6.6}, "ωB97M(2) against ωB97M-V": {"on_each_member's_sign": {"agree": 3, "disagree": 0}, "on_each_pair's_order": {"agree": 3, "disagree": 0}, "mean_difference": 26.9, "mean_absolute_difference_as_percent_of_the_mean_size": 12.6, "mean_absolute_difference_in_changes_between_members_as_percent_of_their_mean_size": 14.0}, "CCSD(T) against ωB97M-V": {"on_each_member's_sign": {"agree": 3, "disagree": 0}, "on_each_pair's_order": {"agree": 3, "disagree": 0}, "mean_difference": 22.2, "mean_absolute_difference_as_percent_of_the_mean_size": 10.4, "mean_absolute_difference_in_changes_between_members_as_percent_of_their_mean_size": 13.2}}}, {"quantity": "the length of the bond that breaks, in Å", "methods_and_checks": ["Relaxed in PBE0-D3(BJ), in the DFT code. On 33 measured gas-phase bond lengths, PBE0-D3(BJ) is off by a mean of 0.009 Å (0.5%), and passes the marks that were set beforehand."], "members": [{"member": "NbF4Br (Z = F)", "PBE0-D3(BJ)": 2.404}, {"member": "NbCl4Br (Z = Cl)", "PBE0-D3(BJ)": 2.413}, {"member": "NbBr5 (Z = Br)", "PBE0-D3(BJ)": 2.469}]}]}